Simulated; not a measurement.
{"formula": "Y3Cu7Zn2", "space_group": "R-3m", "property": "optical response and colour of a metal", "method": {"name": "r²SCAN", "program": "dft", "known_error": "In our tests on 21 metals, its reflectance near 633 nm missed the measured one by 4 percentage points in the median, but by 19 to 28 in copper, TiN and AuAl₂, and in an earlier test by 38 in VN."}, "notes": ["The spectrum is that of independent particles, without local fields or spin–orbit coupling. The free electrons' damping isn't calculated, but taken as 0.1 eV. The transitions between bands are smeared by 0.1 eV, and their lifetimes, which would smooth peaks and dips, are left out.", "A reflectance is a flat surface's at normal incidence, and the colour is that of its mirror reflection in daylight. They and ε are means over polarisations. The film is free-standing and has that mean ε, and the sunlight is AM1.5G. The sphere is far smaller than the wavelength, and a value for a range is a mean over photon energy.", "r²SCAN puts the filled d bands of Cu too high, so any transitions from them begin too low, in a true metal by some tenths of an eV.", "The lowest plasmon is taken as the first energy at which ε₁ rises through zero with an ε₂ under 2, or under 5 if that zero is sharp. The strongest peak of energy loss can lie far higher. Over 8 eV ε₁ often grazes zero, so the plasmon can be many eV wide, and another zero could have counted. Its energy hasn't been tested against measurement."], "structure": {"cell": {"a": 5.188, "c": 24.682}, "sites": [["Y", "3a", 0, 0, 0], ["Y", "6c", 0, 0, 0.1418], ["Cu", "3b", 0, 0, 0.5], ["Cu", "18h", 0.1661, 0.8339, 0.4158], ["Zn", "6c", 0, 0, 0.3323]], "relaxed_in": "r²SCAN", "starting_structure": "a calculated one from the Alexandria database"}, "values": {"unscreened_plasma_energy_of_free_electrons_eV": 4.09, "least_unscreened_plasma_energy_over_polarisations_eV": 3.78, "polarisation_of_plasmon_and_onset": "across c", "lowest_plasmon_eV": 12.2, "interband_onset_eV": null, "reflectance_percent": {"450 nm": 53, "550 nm": 63, "633 nm": 70, "650 nm": 71}, "permittivity_at_633_nm": {"ε1": -12, "ε2": 12}, "interband_ε2": {"0.5 eV": 111, "0.75 eV": 79, "1 eV": 38, "1.25 eV": 31, "1.5 eV": 26, "2 eV": 12, "3 eV": 6.7, "5 eV": 7.5}, "plasmonic_quality_−ε1/ε2_at_633_nm": 0.97, "colour_CIELAB": {"L*": 84, "a*": 0, "b*": 9, "C*": 9}, "sunlight_absorbed_by_an_opaque_piece_percent": 31, "daylight_through_a_10_nm_film_percent": 34, "width_of_hyperbolic_range_eV": 0.0, "absorption_of_a_small_sphere_in_water_um2_per_um3": {"400 to 700 nm": 27, "700 to 1350 nm": 3.8}, "mean_interband_ε2_from_800_to_2500_nm": 54}, "ground_state": {"method": "r²SCAN", "program": "dft", "energy_above_hull_meV_per_atom": 39, "magnetic_order": "none"}, "notes_on_the_results": {"notes": ["The free electrons' plasma energy is 4.09 eV (4.2 across c and 3.8 along c). The plasmon is given for light polarised across c, where the crystal conducts best. That polarisation's ε₁ first rises through zero at 3.55 eV, but with an ε₂ of 6.4 that is too damped to count as a plasmon. The lowest zero that is sharp, or has little loss, is the plasmon at 12.20 eV.", "Up to 8 eV, the mean ε₂ of the transitions between bands has a local peak of 8.2 at 4.4 eV. For light polarised across c, the ε₂ of the transitions between bands is already over 1 at 0.3 eV, the lowest energy that is looked at, so no onset is given. A clear window, in which it stays under 1 just above the plasmon, is looked for only where the plasmon lies under 5 eV.", "At 633 nm, depending on the polarisation, it reflects 68% across c and 74% along c, a contrast of 6 points.", "Between 0.5 and 5 eV, a small sphere of it in water absorbs with its most prominent peak at 3.16 eV, where its cross-section for each volume is 53 μm² per μm³ and ε is −1.4 + 5.5i for the polarisation that absorbs most. The sphere's plasmon needs ε₁ near −3.5 and a small ε₂.", "From 3.45 eV to 3.55 eV, ε₁ is negative for one polarisation and positive for another, and that is the widest of several such stretches. But to count as hyperbolic it has to be larger in size than ε₂ in both, and no such range is 0.05 eV wide. Within that stretch it comes nearest at 3.49 eV, where ε is −0.40 + 6.2i across c and 0.34 + 5.8i along c."]}, "run_times": {"this_property": ["r²SCAN single point with independent-particle optics (12 atoms, 338 k-points, 169-point k-mesh for the optics, 172 bands, k·p interpolation between the k-points): 2.4 min on 4 vCPUs (Intel Xeon)."]}}